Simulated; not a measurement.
{"formula": "Rh2CrGe", "space_group": "P4/mmm", "property": "magnetic ground state among collinear orders", "method": {"name": "r²SCAN", "program": "dft", "known_error": "On metals of V to Ni other than oxides and halides in our tests, it told rightly whether a magnet has a net moment or is an antiferromagnet in 82 of 96, made strong magnets' net moments 14% too large on average, and gave moments to 13 of 22 that have no magnetic order. Its competing phases and elements may have used any of our builds. Put on one zero, their energies agreed within 0.13 meV per atom in nine of ten, but about one magnetic run in fifty ended in another state."}, "notes": ["The moments are spins alone, and a site's is that within a sphere whose radius is about 0.4 of its atom's shortest bond.", "r²SCAN puts the magnetic metals Cr, Fe and Co too low in energy beside many of their compounds, so one that has been made can seem unstable, most of all where that element is among its competing phases.", "Plain r²SCAN's moments in the antiferromagnetic metals that we tested were about right where the measured ones are large, but 1 to 2 μB too high where those are about 2 μB or less. Plain r²SCAN also gives moments, small or large, to many metals that have no magnetic order."], "caution": "Some of these results are doubtful; see the notes after them.", "values": {"magnetic_order": "antiferromagnetic", "kind_of_order_is_decided_in_this_method": false, "net_moment_μB_per_formula_unit": 0.0, "site_moments_μB": {"Cr": [3.22, -3.22]}, "list_of_orders": [{"order": "the ground state's order (spins opposed in all of the Cr–Cr pairs at 3.46 Å and all at 4.00 Å)", "energy_meV_per_magnetic_atom": -2.1}, {"order": "parallel spins", "energy_meV_per_magnetic_atom": 0}, {"order": "spins opposed in all of the Cr–Cr pairs at 3.46 Å and 3/4 at 4.00 Å", "energy_meV_per_magnetic_atom": 64}, {"order": "spins opposed in half of the Cr–Cr pairs at 3.46 Å and none at 4.00 Å", "energy_meV_per_magnetic_atom": 132}]}, "structure": {"cell": {"a": 4.007, "c": 3.45}, "sites": [["Rh", "2e", 0, 0.5, 0.5], ["Cr", "1a", 0, 0, 0], ["Ge", "1c", 0.5, 0.5, 0]], "relaxed_in": "r²SCAN", "starting_structure": "a calculated one from the Alexandria database"}, "ground_state": {"method": "r²SCAN", "program": "dft", "energy_above_hull_meV_per_atom": 86}, "notes_on_the_results": {"notes": ["By their coarse meshes of k-points, the list's energies can be several meV off.", "The crystal lies 86 meV per atom above another structure of this formula, one built by analogy with a form of Rh₂CrSn, in space group I4/mmm.", "The magnetic order is undecided, since the lowest states are too close to rank with confidence. One of them has a net moment of 3.6 μB per formula unit, and the values are for another. Spins are opposed in all of the Cr–Cr pairs at 3.45 Å and in all at 4.01 Å. The spins form alternating (111) layers, 2.2 Å apart.", "This is the lowest state found from ten collinear starts. The list's distances and energies, per Cr, are from rougher runs with fewer k-points, on the structure relaxed from parallel spins. With the two compared states relaxed and with the full k-points, this state lies 2.3 meV per Cr below parallel spins. The list leaves out further states, from +135 up."]}}